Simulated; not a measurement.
{"formula": "Ga2VO4", "space_group": "Imma", "property": "relaxed structure and formation energy", "method": {"name": "r²SCAN+U (U = 1 eV on V)", "program": "dft", "known_error": "On oxides and halides with a U in our tests, it missed measured formation enthalpies by 0.03 eV per atom and volumes by 1% on average. Its competing phases and elements may have used any of our builds. Put on one zero, their energies agreed within 0.13 meV per atom in nine of ten, but about one magnetic run in fifty ended in another state."}, "notes": ["A learned potential took the relaxation's first steps, and DFT finished it. No distortion of lower symmetry was looked for, except any that an order of spins or orbitals brings, so the crystal may be unstable against one.", "The hull is built from a list of measured and predicted phases of these elements, in the same method. Most of those were relaxed by a learned potential and then loosely by DFT, which in a few left the potential's cell as it was.", "The energies of the metals with a U, and of O₂, F₂ and Cl₂, each have a shift that is fitted to measured formation enthalpies.", "A label such as Ga1 counts that element's sites, in the structure's order.", "The formation energy is relative to α-Ga, V's fitted energy and O₂'s fitted energy.", "Our list of phases has no other structure of this formula, so none was compared.", "r²SCAN+U can choose the wrong magnetic order, or give one to a crystal that really has none."], "caution": "Some of these results are doubtful; see the notes after them.", "values": {"formation_energy_eV_per_atom": -2.175, "energy_above_hull_meV_per_atom": 49, "band_gap_eV": 0.0, "states_at_fermi_level_per_eV_per_atom": 0.04, "unenhanced_sommerfeld_coefficient_mJ_per_K2_per_mol_of_atoms": 0.1, "density_g_per_cm3": 5.78, "volume_Å3_per_atom": 10.44, "magnetic_order": "antiferromagnetic", "kind_of_order_is_decided_in_this_method": true, "net_moment_μB_per_formula_unit": 0.0, "dimensions_of_bonding": 3, "is_polar": false, "nearest_neighbours_Å": {"Ga–O": 1.86, "V–O": 2.1}, "neighbours": {"Ga1": "6 O (2 at 1.96 and 4 at 2.03 Å) [GaO₆ octahedron, angles 84 to 96°]", "Ga2": "4 O (2 at 1.86 and 2 at 1.90 Å) [GaO₄ tetrahedron]", "V": "6 O (4 at 2.10 and 2 at 2.11 Å) [VO₆ octahedron, angles 85 to 95°]", "O1": "2 Ga at 1.86 and 1.96 Å and 2 V at 2.10 Å", "O2": "3 Ga (1 at 1.90 and 2 at 2.03 Å) and 1 V at 2.11 Å"}, "shortest_distances_of_other_pairs_Å": {"V–V": 2.88, "Ga–V": 2.96, "Ga–Ga": 3.02}, "lowest_mixture_of_other_formulas": [{"formula": "GaV2O4", "space_group": "I4_1/amd", "share_of_atoms": 0.5, "formation_energy_eV_per_atom": -2.368, "structure_is_by_analogy": true}, {"formula": "Ga2O3", "space_group": "C2/m", "share_of_atoms": 0.357, "formation_energy_eV_per_atom": -2.176, "structure_is_from": "the Materials Project"}, {"formula": "GaO", "space_group": "Pbca", "share_of_atoms": 0.143, "formation_energy_eV_per_atom": -1.843, "structure_is_from": "our own calculations"}], "energy_above_that_mixture_meV_per_atom": 49}, "structure": {"cell": {"a": 5.754, "b": 6.038, "c": 8.413}, "sites": [["Ga", "4a", 0, 0, 0], ["Ga", "4e", 0, 0.25, 0.6357], ["V", "4c", 0.25, 0.25, 0.25], ["O", "8h", 0, -0.002, 0.2333], ["O", "8i", 0.2359, 0.25, 0.9992]], "relaxed_in": "r²SCAN+U (U = 1 eV on V)", "before_relaxation": {"source": "a calculated one from the Alexandria database", "space_group": "Imma", "cell": {"a": 5.943, "b": 6.086, "c": 8.544}, "sites": [["Ga", "4a", 0, 0, 0], ["Ga", "4e", 0, 0.25, 0.6325], ["V", "4c", 0.25, 0.25, 0.25], ["O", "8h", 0, 0.0017, 0.2361], ["O", "8i", 0.234, 0.25, 0.9995]]}}, "notes_on_the_results": {"notes": ["The states at the Fermi level are averaged over about 0.1 eV. Its bands overlap so little that this average may be what gives it most of them, so they and the Sommerfeld coefficient are only rough.", "Through its 6 O, Ga1 shares edges with 2 Ga and 4 V, and corners with 6 Ga (Ga–O–Ga 123 to 127°). Through its 4 O, Ga2 shares corners with 6 Ga (Ga–O–Ga 123 to 127°) and 6 V. Through its 6 O, V shares edges with 4 Ga and 2 V, and corners with 6 Ga.", "Occupations of the d shells' natural orbitals, out of 1 for each spin, with U = 1 eV on V: V, majority 0.98, 0.97, 0.94, 0.16 × 2 and minority 0.14, 0.13, 0.07, 0.04 × 2.", "The electrons with a U may settle in several states, and this is the lowest that a search found in this cell.", "It has no gap, as the valence and conduction bands overlap, by at least 0.05 eV.", "The crystal comes out as a metal with its U, which suits insulators: a U favours moments, and an order of charges or orbitals that would open a gap can be missed."]}, "run_times": {"relaxation_and_ground_state": ["The learned potential PET-OMat, first guess at the structure, which DFT may not use (14 atoms): 7 s on 4 vCPUs (Intel Xeon).", "r²SCAN+U single point, 8 runs: from 10 s (14 atoms, 5×5×5 k-mesh, light settings) to 17 s (28 atoms, 24 k-points, spin-polarised, light settings) on 4 vCPUs (AMD EPYC), summing to 1.9 min.", "r²SCAN+U single point, 9 runs (spin-polarised): from 8 s to 32 s (both of those: 28 atoms, 64 k-points, light settings) on 16 vCPUs, summing to 2.9 min.", "r²SCAN+U search for the lowest filling of the orbitals, 2 runs (spin-polarised, light settings): 15 s (14 atoms, 16 k-points) and 22 s (28 atoms, 15 k-points) on 4 vCPUs (AMD EPYC).", "r²SCAN+U relaxation, 4 runs (spin-polarised): from 20 s (14 atoms, 288 k-points, 5 steps) to 34 s (14 atoms, 300 k-points, 6 steps) on 16 vCPUs (AMD EPYC), summing to 1.9 min.", "r²SCAN+U single point with band energies, 2 runs (28 atoms, 288 k-points, spin-polarised): 55 s (bands at 42 k-points) and 84 s (bands at 229 k-points) on 16 vCPUs (AMD EPYC).", "Together these used 2.1 vCPU-hours."]}}